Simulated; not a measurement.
{"formula": "La2SnO5", "space_group": "Pnma", "property": "Mössbauer parameters", "of": {"nucleus": "119Sn"}, "method": {"name": "r²SCAN", "program": "dft", "known_error": "In our tests its isomer shifts missed 27 measured ones by 0.12 mm/s on average, and its splittings were typically a quarter off, and too large for tin(II)."}, "notes": ["The parameters are for atoms at rest. Velocities are for the γ ray of 23.87 keV. The splitting has the sign of eQVzz, for the excited level's tabulated quadrupole moment Q of −132 mb (Stone, IAEA, INDC(NDS)-0833, 2021).", "The isomer shift is against CaSnO₃ or SnO₂, from the density at the nucleus by a straight line that is fitted to the measured shifts of 27 sites. How well it ranks similar crystals hasn't been tested.", "Spin–orbit coupling is left out, which can move the gradients at and beside Sn. In our tests it moved some heavy elements' by next to nothing, and Bi's in Bi₂Se₃ by over half.", "Where the asymmetry is near 1, the signs and Vzz's axis say little.", "The remaining notes are on the crystal's structure and ground state.", "The gap in r²SCAN is typically 20 to 30% too narrow, by our tests."], "values": {"sites": {"Sn": {"isomer_shift_mm_per_s": 0.2, "quadrupole_splitting_mm_per_s": 0.62, "Vzz_1e21_V_per_m2": -6.6, "asymmetry": 0.94, "Vzz_axis": "towards a neighbouring O"}}}, "structure": {"cell": {"a": 7.729, "b": 3.896, "c": 16.436}, "sites": [["La", "4c", 0.1204, 0.25, 0.0824], ["La", "4c", 0.1321, 0.25, 0.7445], ["Sn", "4c", 0.1185, 0.25, 0.4286], ["O", "4c", 0.2828, 0.25, 0.3295], ["O", "4c", 0.3448, 0.25, 0.4959], ["O", "4c", 0.3914, 0.25, 0.6719], ["O", "4c", 0.4137, 0.25, 0.9662], ["O", "4c", 0.4122, 0.25, 0.15]], "relaxed_in": "r²SCAN", "starting_structure": "a calculated one from the Alexandria database"}, "ground_state": {"method": "r²SCAN", "program": "dft", "energy_above_hull_meV_per_atom": 54, "magnetic_order": "none"}, "notes_on_the_results": {"notes": ["By Löwdin's projections, Sn's valence shell holds 0.84 s and 1.49 p electrons, of which the p orbital along the axis of Vzz holds 0.51 electrons, and the two across it 0.49 each on average. These counts move charge from anions to cations, so they compare only between sites with like neighbours, and to about 0.03 electron. In our tests an imbalance of under 0.2 electron followed the gradient poorly. In a few test crystals an s electron was worth about +3.6 mm/s of shift, and a p electron −0.4."]}, "run_times": {"this_property": ["r²SCAN single point with electric field gradients (32 atoms, 80 k-points): 15 s on 16 vCPUs (AMD EPYC).", "r²SCAN single point (32 atoms, 80 k-points): 20 s on 16 vCPUs (AMD EPYC).", "Together these used 9.3 vCPU-minutes."]}}